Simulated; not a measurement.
{"material": "amorphous Ta₇₅Ti₂₅ oxide", "nominal_atomic_percent": {"O": 70.37, "Ta": 22.22, "Ti": 7.41}, "how_its_cells_were_made": "The learned potential PET-MAD-S 1.6 cooled 6 melts of about 99 atoms (starting temperature 4000 to 4400 K) at 88 to 96 K/ps, with its pressure corrected to DFT's, to 45% of their starting temperature, and then to 300 K in a few ps. VASP, in r²SCAN+rVV10 without spin, then relaxed each glass's atoms and volume at 0 K. Springs kept the hot anions from pairing. So fast a quench leaves more disorder than a real glass has, and the composition may really crystallise or unmix.", "cell": "Number 3 of 6. One cell's values scatter about the glass's.", "atoms_in_the_cell": {"O": 69, "Ta": 22, "Ti": 7}, "structure": {"method": "A learned potential's quench, last relaxed in r²SCAN+rVV10 by our DFT code.", "cubic_cell_side_angstrom": 10.871, "positions_angstrom": {"O": [[6.43, 2.44, 5.5], [7.84, 10.53, 1.63], [5.03, 2.45, 2.2], [10.01, 8.43, 9.35], [1.85, 0.25, 3.93], [10.57, 10.19, 7.01], [6.36, 5.36, 2.9], [2.52, 10.3, 6.83], [0.62, 6.77, 3.62], [7.9, 3.75, 9.17], [5.68, 7.35, 0.94], [1.06, 8.94, 5.02], [4.14, 8.3, 10.13], [9.56, 0.72, 4.73], [5.17, 7.73, 8.14], [5.39, 4.88, 5.32], [10.75, 7.87, 1.27], [8.48, 1.86, 6.93], [1.48, 1.48, 1.25], [6.96, 1.26, 10.31], [9.29, 5.36, 7.96], [7.62, 7.62, 8.45], [2.08, 4.4, 0.92], [7.75, 9.47, 6.83], [6.82, 9.38, 10.13], [8.03, 4.19, 1.05], [4.27, 1.81, 10.8], [0.64, 5.71, 6.13], [4.94, 10.1, 1.23], [4.09, 10.69, 8.82], [7.97, 4.3, 5.5], [7.44, 1.44, 3.62], [9.22, 8.7, 3.54], [3.59, 4.48, 2.7], [1.93, 8.86, 9.13], [7.02, 9.85, 4.13], [2.7, 7.69, 6.84], [5.84, 4.7, 7.84], [9.49, 1.11, 9.24], [10.47, 10.57, 2.48], [0.23, 10.31, 10.84], [4.62, 0.18, 4.05], [10.79, 5.12, 1.96], [4.16, 2.76, 4.83], [6.96, 6.09, 10.1], [10.23, 3.66, 5.83], [9.32, 3.22, 3.42], [5.99, 2.1, 7.97], [9.96, 7.55, 6.46], [2.73, 6.88, 1.61], [10.81, 3.46, 10.57], [1.69, 4.15, 4.27], [4.24, 8.45, 3.2], [8.88, 6.19, 4.29], [9.66, 1.77, 1.08], [1.05, 6.4, 10.03], [3.14, 4.47, 6.37], [5.24, 4.65, 0.48], [1.58, 1.38, 9.37], [3.59, 2.34, 7.45], [4.99, 9.3, 6.33], [6.21, 7.54, 4.93], [8.3, 6.76, 1.68], [7.49, 6.34, 6.54], [1.21, 1.8, 6.11], [2.97, 6.41, 4.31], [2.26, 9.35, 1.16], [3.09, 3.68, 9.78], [1.07, 4.03, 8.07]], "Ta": [[3.94, 3.53, 0.87], [1.37, 10.77, 2.15], [3.41, 1.56, 9.15], [8.5, 2.37, 5.12], [7.76, 2.01, 8.75], [8.7, 10.51, 3.31], [5.11, 3.33, 6.77], [10.83, 1.27, 10.51], [4.02, 8.39, 1.26], [5.31, 9.31, 4.47], [1.33, 4.54, 9.87], [6.95, 5.79, 4.59], [3.52, 8.97, 8.15], [9.52, 5.52, 6.13], [9.64, 3.59, 1.65], [1.14, 10.76, 5.78], [9.39, 8.86, 7.58], [1.81, 5.54, 2.56], [1.31, 3.65, 6.17], [0.61, 8.35, 10.48], [1.6, 7.21, 5.4], [5.49, 1.78, 3.83]], "Ti": [[7.46, 5.48, 8.42], [9.76, 7.19, 2.7], [6.5, 10.7, 0.44], [6.06, 7.78, 9.9], [6.56, 8.05, 6.89], [6.91, 5.73, 1.13], [3.66, 4.62, 4.56]]}}, "density": {"method": "The volume that VASP's r²SCAN+rVV10 gave after the learned potential's quench.", "known_error": "It was 4% from the measured density (root mean square) in 45 oxide glasses and dense films.", "g_per_cm3": 7.0}, "thermal_conductivity": {"method": "Calculated by the harmonic theory of Allen and Feldman, in r²SCAN+rVV10 without spin, by our plane-wave PAW DFT code. That relaxed the cell's atoms again at its volume, to 0.003 eV/Å, and found its force constants by perturbation theory, at 500 eV and Γ. They were interpolated to 4×4×4 wavevectors, with the long-ranged forces of the Born charges. A mode's diffusivity sums its couplings to the others by the heat flux, and we gave that sum's delta function a Gaussian's standard deviation of 1.1 meV, which is four spacings of the lower half of the modes. The modes have Bose–Einstein statistics, and the structure is frozen at every temperature. Anharmonicity, the long free paths of sound waves, any electrons' heat and a film's interfaces are left out.", "known_error": "It usually reads low, and it failed its check on films. For about 55 bulk oxide glasses at room temperature, it gave a median 0.8 of the measured value, and 0.65 to 1.1 for eight in ten. About a quarter of those were measured as diffusivities, which we multiplied by our own heat capacities. For 19 oxide and nitride films the median was 0.8 too, but that range was 0.5 to 1.6, and it predicted the changes between one laboratory's films no better than assuming none. In–Zn and In–Ga–Zn oxides read 0.45 to 0.75, and no oxide of Hf or Zr could be checked. Other temperatures are nearly unchecked, and the cold values can be much lower still, as Si₃N₄'s was at 100 K.", "cautions": ["Some of these results are doubtful; see the notes after them."], "at_300_k_w_per_m_k": 0.745, "along_x_y_and_z_at_300_k_w_per_m_k": [0.708, 0.752, 0.775], "by_temperature_w_per_m_k": {"100 K": 0.38, "150 K": 0.519, "200 K": 0.618, "250 K": 0.691, "300 K": 0.745, "400 K": 0.816, "500 K": 0.857, "600 K": 0.883}, "notes_on_the_results": {"cautions": ["In this cell, some interpolated modes away from Γ are imaginary, and are left out."]}}, "dielectric_response": {"method": "Perturbation theory in r²SCAN+rVV10 by our DFT code, on a shifted 2×2×2 mesh, with the ions' part from the harmonic modes at Γ. One soft mode can dominate that part in a cell.", "known_error": "These weren't themselves checked against measurements. In 356 oxide cells both constants were a median 2% above those of a method in VASP, whose static constant erred by about 25% against measured oxides. That one was 1.6 to 1.8 times too high for five of nine films with much La or Zr, and only 0.4 to 0.6 of the four highest measured constants, those of Nb₂O₅, SrTa₂O₆, LaLuO₃ and a bismuth borate.", "electronic_dielectric_constant": 4.67, "static_dielectric_constant": 22.0, "mean_born_charges_e": {"O": -2.55, "Ta": 6.32, "Ti": 5.29}}, "run_times": ["r²SCAN+rVV10 relaxation, perturbation theory with a field and Allen–Feldman sums in our DFT code (98 atoms): 411 s on 16 vCPUs (AMD EPYC)."]}